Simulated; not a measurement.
{"formula": "Hg2SIBr", "space_group": "C2/m", "property": "spin–orbit splittings at the band edges", "method": {"name": "r²SCAN with spin–orbit coupling", "program": "dft", "known_error": "In our tests on 11 semiconductors with no atom heavier than tellurium, r²SCAN's split-off energies were typically 5% under the measured ones (in Carrier and Wei, arXiv:cond-mat/0403409), while its gaps are usually too narrow, and its spin splittings have had only one test against measurement (Sakano et al., arXiv:1205.3005)."}, "notes": ["The bands, and so the gap, were made self-consistent with spin–orbit coupling, with no atom moved.", "The crystal has an inversion, which with time reversal keeps every level twofold, so no band's spins are split.", "Coordinates of k are in the reciprocal axes of the conventional cell.", "The remaining notes are on the crystal's structure and ground state.", "The gap in r²SCAN+rVV10 is typically 20 to 30% too narrow, by our tests."], "structure": {"cell": {"a": 13.603, "b": 4.251, "c": 11.567, "beta": 111.76}, "sites": [["Hg", "4i", 0.0611, 0, 0.3642], ["Hg", "4i", 0.3448, 0, 0.1534], ["S", "4i", 0.4684, 0, 0.7589], ["I", "4i", 0.1783, 0, 0.6177], ["Br", "4i", 0.1486, 0, 0.054]], "relaxed_in": "r²SCAN+rVV10", "starting_structure": "a calculated one from the Alexandria database"}, "values": {"r²SCAN_gap_without_the_coupling_eV": 1.44, "r²SCAN_gap_with_the_coupling_eV": 1.38, "valence_top_at": "zone-boundary point k = (1, 0, 0)", "conduction_bottom_at": "Γ", "valence_spin_splitting_meV": 0, "valence_spin_splitting_coefficient_α_eV_Å": 0, "conduction_spin_splitting_meV": 0, "conduction_spin_splitting_coefficient_α_eV_Å": 0}, "ground_state": {"method": "r²SCAN+rVV10", "program": "dft", "energy_above_hull_meV_per_atom": 55, "magnetic_order": "none"}, "notes_on_the_results": {"notes": ["Without the coupling, neither edge is a threefold level that lies clear of the other bands, so no split-off energy is given."]}, "run_times": {"this_property": ["r²SCAN single point, 2 runs (10 atoms): 13 s (36 k-points) and 31 s (144 k-points) on 4 vCPUs (Intel Xeon).", "r²SCAN single point with band energies (10 atoms, 36 k-points, bands at 73 k-points): 11 s on 16 vCPUs (Intel Xeon).", "r²SCAN single point with band energies (10 atoms, 36 k-points, bands at 10 k-points): 15 s on 4 vCPUs (Intel Xeon).", "r²SCAN+SOC single point with band energies (10 atoms, 36 k-points, with a search for the band edges over many further k-points): 17 s on 16 vCPUs (Intel Xeon).", "Together these used 11 vCPU-minutes."]}}